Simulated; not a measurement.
{"formula": "BeCN2", "space_group": "I-4m2", "property": "point defect", "of": {"defect": "interstitial H"}, "method": {"name": "r²SCAN supercell at one k-point, searched from several starting structures in PBEsol, corrected for its size, and set against HSE06's band edges", "program": "VASP 6.6.1, with our DFT code for the band edges and the permittivity, and pydefect 0.10.1 for the correction", "known_error": "This sort of defect wasn't checked systematically, but donors' levels deeper than 0.1 eV were 0.4 eV from measured ones on average, and anion vacancies' 0.6 eV, and localised holes were up to 0.8 eV too deep; formation energies were 0.5 eV off for Schottky and Frenkel pairs, nearly all in halides, and a like calculation of neutral oxygen vacancies was 0.8 eV off."}, "notes": ["Charges from +1 to −1 were calculated, in a supercell of 80 atoms whose images lie 9.5 Å apart. There, at one mean-value k-point, away from Γ, VASP relaxed nine defect structures with PBEsol, and then, with r²SCAN, the best at each charge that the defect held. A relaxation stops, often at its first step in the second functional, once it is predicted to gain under 4 meV more in the first or 8 meV in the second, and that gain is counted. One that runs out of steps may have up to 50 meV left. The size correction (after Kumagai and Oba) uses a static permittivity of 4.4 to 10.4 by axis.", "Only its likeliest places were calculated, so a lower one may have been missed. Only the nearest neighbours are listed, so longer bonds may be left out. HSE06 often makes so wide a gap too narrow, by a few tenths of an eV or, in the widest, by over 2 eV, so levels may lie further from one edge or both than is given, and one just inside the true gap may be missed. The edges' error also passes into the formation energies of charged states, and of those with a shallow or localised carrier.", "The remaining notes are on the crystal's structure and ground state.", "The gap in r²SCAN is typically 20 to 30% too narrow, by our tests."], "caution": "Some of these results are doubtful; see the notes after them.", "structure": {"cell": {"a": 2.97, "c": 8.571}, "sites": [["Be", "2a", 0, 0, 0], ["C", "2c", 0, 0.5, 0.25], ["N", "4f", 0, 0.5, 0.1076]], "relaxed_in": "r²SCAN", "starting_structure": "a calculated one from the Alexandria database"}, "values": {"host_band_gap_eV": 5.01, "stable_charges": [1, 0, -1], "transition_levels": [{"charges": "+1/0", "above_valence_band_eV": null, "below_conduction_band_eV": null}, {"charges": "0/-1", "above_valence_band_eV": 2.42, "below_conduction_band_eV": 2.59, "kind": "hole localised at the defect"}], "formation_energy_with_fermi_level_at_valence_band_top_eV": {"+1": 0.01, "0": 1.79, "-1": 4.21}, "formation_energy_with_fermi_level_in_mid_gap_eV": 1.71, "growth_for_these_energies": {"favours_the_defect": "most", "chemical_potentials_from_elements_at_0_K_eV": {"H": -0.71}, "in_equilibrium_with": ["H₂ gas at 1000 K and 1 bar"]}, "unpaired_electrons": {"+1": 0, "0": 1, "-1": 0}, "capture_of_a_carrier": {"charge_before": 0, "captures": "electron", "zero_phonon_line_eV": 2.59, "relaxation_energy_eV": 0.72, "mean_phonon_energy_meV": 114, "huang_rhys_factor": 6.3, "classical_barrier_to_nonradiative_capture_eV": 1.22, "emission_peak_if_radiative_eV": 1.87, "emission_width_at_300_K_eV": 0.68}}, "ground_state": {"method": "r²SCAN", "program": "our DFT code", "energy_above_hull_meV_per_atom": 57, "magnetic_order": "none"}, "notes_on_the_results": {"notes": ["Aligned by the mean electrostatic potential, HSE06's valence-band top lies 0.53 eV below r²SCAN's, and its conduction-band bottom 0.35 eV above r²SCAN's, whose gap is 4.12 eV with the supercell's settings. Unless it is said below, a deep level stays put while those edges move, so its depth changes by that edge's shift.", "The level (+1/0) isn't settled, since if the localised hole comes out too deep, it comes out too near the valence band. The crossing (+1/−1) doesn't depend on that, and lies 2.10 eV above the valence-band top. At the level (0/−1) the hole is localised on a single N (one with 2 Be and 1 C neighbours). Its energy is taken from the orbital that it empties, in the distorted cell with that orbital filled, since r²SCAN would spread it out, and moves with the valence-band top from r²SCAN to HSE06.", "At a charge of +1, it has 1 N at 1.08 Å. At a charge of −1, it has 1 N at 1.03 Å, and 2 C atoms have moved 0.7 Å off their sites. At a charge of 0 the defect has the localised hole. 72% of its orbital is on one N. The N's bond to C, of 1.35 Å, lengthens by 0.02 Å, and its 2 bonds to Be, of 1.64 Å, lengthen by 0.12 Å.", "At a charge of 0 the defect can capture an electron from the conduction-band bottom, which frees 2.59 eV. The atoms then move, by 0.8 amu^½ Å in mass-weighted distance, and give 0.72 eV to phonons, so the emission peaks at 1.87 eV. Of that relaxation, 0.26 eV is the correction for the cell's size, mostly for the ions' polarisation beyond it. The motion and its forces are only those within the cell. By the forces that set off that motion, the phonons' mean energy is 114 meV, and so the Huang–Rhys factor is 6.3. That makes the band 0.68 eV wide at half its height in the cold, and 0.68 eV at 300 K. The two states' parabolas cross 1.2 eV up, which is the classical barrier to capture without light. Any error in HSE06's gap passes into these energies. Stiff modes rule the phonons' mean energy, so the Huang–Rhys factor is a lower bound. The electron is taken from its band's edge, though by this method it first traps itself in this crystal, by perhaps 0.74 eV, which would lower the zero-phonon line by as much. In our tests in GaN, this method's emission peaks were 0.15 to 0.9 eV too low.", "In r²SCAN the lowest state at a charge of −1 came from the proton's own structure, and lies 0.56 eV below the best from the other starting structures. From +1 to that state the H stays bonded to N, and the highest filled orbital then has its largest share, 64%, on one N.", "H is bonded at −1 as it is at +1, so it isn't a hydride there, and the two electrons are on the host.", "These numbers aren't settled, and are only for information. Counted from the valence-band top, the runs put the level (+1/0) at 1.78 eV.", "H₂ is taken as no richer than at 1000 K and 1 bar, and all else is at 0 K. With the Fermi level less than 0.80 eV below the conduction-band bottom its energy is below zero, so it would form until it had pushed the Fermi level back.", "The remaining notes are on the crystal's structure and ground state.", "The crystal lies 57 meV per atom above another structure of this formula, one from our own calculations in space group Cmc2_1."]}, "run_times": {"this_property": ["Our DFT code, r²SCAN single point (4 atoms, 243 k-points): 4 s on 4 vCPUs (AMD EPYC).", "Our DFT code, HSE06 single point with band energies (4 atoms, 147 k-points, bands at 4 k-points): 41 s on 16 vCPUs (AMD EPYC).", "Our DFT code, r²SCAN single point with band energies (4 atoms, 512 k-points, bands at 4 k-points): 4 s on 4 vCPUs (AMD EPYC).", "Our DFT code, r²SCAN DFPT Γ-point phonons, permittivity and Born charges with their ground state (4 atoms, 243 k-points, further k-points of its own for the field's response): 11 s on 4 vCPUs (AMD EPYC).", "pydefect, finite-size charge corrections, 14 runs: 3 to 8 s each on 4 vCPUs, summing to 85 s.", "Its runs, timed or not, include those on the perfect crystal, and any on an element, but not those behind its hull of competing phases."]}}